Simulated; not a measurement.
{"material": "amorphous SiO₂/largely crystalline HfO₂ with an oxide layer of 50% Nd and 50% W", "family": "dipole layers between amorphous silica and largely crystalline hafnia", "design": {"dopant": "W", "codopant": "Nd", "share": 50}, "added_cations_1e14_per_cm2": {"Nd": 3.63, "W": 3.63}, "method": "Learned potentials made this structure. NEP89 quenched the two films, and PET-MAD relaxed them, and then, with every mass set to 25 u, melted the middle of the stack at 5000 K, held it at 3200 K for 4.5 ps, cooled it to 1400 K in 9 ps and then to 100 K, and relaxed it. r²SCAN in our DFT code at 500 eV (PAW, Γ point, dipole correction) then relaxed it for up to 12 steps, towards 0.12 eV/Å. Atoms tagged 0 stayed where the potentials put them, and those tagged 2 moved as one body. The undoped stacks' and crystalline oxides' values were calculated beforehand in our DFT code, with the same PAW files. A threshold shift is the vacuum step of a blank, which is the same stack with a layer of HfO₂, less this stack's. The learned potential is poor for open 4f shells, so it melted La in place of Nd, and only the DFT relaxation tells the two apart. There Nd is trivalent, with its 4f electrons held in the core, so their levels are left out of the gap.", "check_against_measurements": "This method missed its check: for six elements, differences between mean shifts were 0.32 V off, where 0.25 was allowed and predicting no change gives 0.44. That supports a large change's direction, and not its size. The other quantities are unchecked. No measured shift was compared for Nd. No measured shift was compared for W.", "limits": "There is no silicon channel, gate metal or fixed charge, and the layer was put at the interface by hand. The potentials have no explicit long-range electrostatics. PET-MAD's energies favour large dipoles more than r²SCAN's do, so it probably exaggerates differences between layers. The slab's free faces can set its gap. The melt's height is fixed by an assumed volume for each oxide, which the added thickness mostly repeats.", "note": "This is one small glass. Its step scatters from glass to glass by 0.6 to 1.2 V, depending on the layer, so only the mean of many is a prediction. A state's shares are as our DFT code divides it among the atoms, and another division would give other shares.", "caution": "Some of these results are doubtful; see the notes after them.", "zero_of_the_shifts": "The blank only adds HfO₂ to HfO₂, which should shift nothing, yet its vacuum step lies 0.26 ± 0.05 V from that of the stack with no layer, for an unknown cause. So the zero of these shifts is unsure by about that much, and those from the blank were mostly more negative than the measured ones.", "threshold_shift_of_all_cells_V": {"mean": -0.322, "standard_error": 0.081, "cells": 128, "mean_from_the_stack_with_no_layer": -0.058}, "r2SCAN": {"vacuum_step_hafnia_less_silica_eV": -2.231, "slab_gap_eV": 3.06, "highest_filled_state_shares": {"O": 0.95, "Si": 0.04, "Hf": 0.0, "W": 0.0, "Nd": 0.01}, "lowest_empty_state_shares": {"O": 0.38, "Si": 0.01, "Hf": 0.08, "W": 0.52, "Nd": 0.01}, "threshold_shift_V": 0.335, "largest_force_left_eV_per_angstrom": 0.111, "dopants": {"Nd": {"effective_coordination_number": 5.49, "oxygen_bond_angstrom": 2.399, "share_of_its_oxygens_on_Si": 0.48, "share_of_its_oxygens_on_Hf": 0.29}, "W": {"effective_coordination_number": 4.41, "oxygen_bond_angstrom": 1.831, "share_of_its_oxygens_on_Si": 0.42, "share_of_its_oxygens_on_Hf": 0.26}}, "Si_O_Si_bridges": 40, "oxygens_on_one_Si": 16, "O_O_bonds": 0}, "structure_from_the_learned_potentials": {"cell_angstrom": [10.5, 10.5, 30.0], "elements": "O O O O Si Si O Si Si Si Si O O Si O O O O Si O O O Si O O O Si Si O Si Si Si Si O O O O Si O O O Si O Si O O O O Si O O O O O O Si Si O Si O O O O O Si O O O O Si O O Hf O O O O O O O O O O O O O O Hf O Hf O Hf O O Hf O O O O O Hf Hf O Hf O O O O O Hf O Hf Hf Hf O Hf O Hf O Hf O O O O O O Hf Hf Hf O Hf O O O Hf Hf Hf O O O O Hf Hf O O W Nd O O O Nd O O W O O O W O O W O O O O O Nd O O Nd", "tags": "11100110101111110100100100100100010101110111101110000011010011101010010111211112112221122211221212112121222222211222121212121112221211212112111211111111111111111111111111", "positions_angstrom": [[3.282, 4.958, 11.299], [1.349, 3.209, 11.837], [4.667, 3.394, 16.788], [1.158, 9.436, 7.253], [10.282, 9.322, 8.059], [6.599, 4.295, 14.052], [5.395, 1.21, 13.7], [3.871, 9.848, 6.568], [0.049, 3.01, 10.965], [7.702, 5.45, 6.519], [3.813, 0.192, 9.448], [3.251, 7.031, 9.842], [0.954, 6.16, 11.03], [8.961, 5.993, 14.736], [4.826, 9.831, 10.407], [9.248, 2.927, 11.962], [6.388, 6.367, 6.32], [7.39, 2.64, 17.477], [8.786, 3.986, 8.912], [4.925, 8.612, 6.398], [10.143, 4.127, 9.77], [4.45, 1.598, 8.889], [5.206, 7.167, 7.08], [0.641, 10.466, 12.044], [5.641, 7.363, 8.645], [8.546, 9.056, 5.48], [2.844, 8.162, 13.689], [4.771, 2.083, 7.376], [7.656, 3.997, 5.784], [2.327, 5.71, 10.242], [1.164, 9.407, 5.642], [3.706, 4.853, 7.976], [9.131, 0.048, 5.882], [4.846, 5.019, 9.171], [3.899, 6.18, 7.04], [7.636, 3.512, 9.994], [9.299, 10.493, 7.512], [7.702, 3.015, 11.514], [5.999, 9.174, 12.635], [3.514, 8.537, 12.284], [9.624, 7.906, 7.599], [0.853, 0.261, 10.475], [1.743, 7.028, 13.424], [9.982, 9.594, 12.773], [5.481, 7.188, 11.123], [0.422, 7.996, 5.233], [2.456, 0.448, 10.27], [6.861, 3.995, 12.468], [4.827, 6.554, 9.772], [3.931, 3.467, 7.144], [6.352, 2.299, 7.244], [4.395, 0.877, 6.332], [0.125, 0.099, 5.176], [2.744, 9.601, 5.383], [8.837, 7.341, 15.626], [5.397, 4.675, 17.502], [9.46, 7.758, 5.963], [9.907, 5.917, 13.401], [7.792, 2.586, 6.59], [8.871, 6.288, 5.743], [7.289, 3.166, 15.027], [10.126, 9.582, 14.355], [7.367, 5.737, 14.37], [8.246, 1.367, 5.6], [4.916, 8.657, 11.522], [8.867, 2.793, 7.801], [0.119, 1.635, 10.079], [2.251, 5.004, 8.674], [7.91, 5.144, 8.124], [0.433, 6.766, 12.46], [3.472, 9.816, 8.155], [0.17, 9.556, 9.606], [1.96, 2.279, 19.315], [1.575, 5.501, 17.355], [1.489, 9.484, 24.821], [8.179, 4.275, 19.449], [0.426, 5.771, 20.466], [6.74, 5.577, 17.317], [5.695, 5.973, 20.878], [6.732, 5.986, 24.824], [3.233, 0.698, 19.173], [3.427, 0.954, 15.712], [1.804, 7.734, 23.005], [9.547, 9.489, 24.772], [9.543, 5.994, 24.779], [0.692, 0.633, 19.07], [0.434, 2.632, 20.618], [5.584, 0.737, 24.393], [4.334, 4.244, 22.811], [8.176, 5.99, 23.302], [5.954, 7.735, 18.995], [4.613, 7.766, 20.662], [4.334, 0.737, 22.806], [7.059, 4.239, 23.008], [7.171, 6.073, 19.5], [7.058, 0.738, 23.008], [3.165, 6.023, 21.091], [4.29, 5.996, 24.769], [8.471, 6.064, 21.197], [4.828, 9.516, 16.683], [5.588, 4.238, 24.396], [4.61, 0.724, 20.67], [7.058, 7.738, 23.011], [4.389, 4.232, 20.718], [1.807, 0.737, 23.004], [9.586, 0.738, 22.818], [9.546, 2.488, 24.773], [6.732, 9.488, 24.824], [1.804, 4.24, 22.999], [2.922, 9.486, 23.288], [4.291, 9.489, 24.761], [9.85, 0.703, 20.681], [1.924, 9.487, 19.464], [0.341, 0.736, 24.399], [9.585, 4.24, 22.819], [5.583, 7.737, 24.397], [5.949, 0.774, 19.016], [0.342, 4.237, 24.4], [8.46, 7.677, 19.189], [0.339, 7.735, 24.403], [3.203, 9.493, 21.132], [1.488, 5.983, 24.822], [8.474, 9.45, 21.081], [1.488, 2.49, 24.816], [5.735, 9.494, 20.843], [3.158, 2.454, 21.1], [7.185, 2.398, 19.539], [2.924, 5.988, 23.291], [8.174, 9.488, 23.3], [4.291, 2.489, 24.76], [9.671, 4.221, 20.765], [6.732, 2.488, 24.82], [3.236, 7.814, 19.172], [2.068, 2.74, 17.3], [8.176, 2.488, 23.299], [9.831, 7.744, 20.663], [2.923, 2.489, 23.286], [8.461, 2.415, 21.192], [8.463, 0.732, 19.242], [9.586, 7.735, 22.818], [5.677, 2.518, 20.916], [2.004, 6.2, 19.265], [7.187, 9.495, 19.318], [4.333, 7.736, 22.808], [9.524, 1.579, 15.876], [3.18, 9.732, 15.935], [5.854, 1.274, 16.179], [5.65, 4.196, 19.048], [7.465, 9.42, 17.273], [9.973, 3.333, 17.864], [9.651, 9.578, 16.416], [7.383, 10.483, 14.74], [6.996, 1.552, 11.699], [8.928, 3.105, 16.484], [5.028, 4.445, 14.218], [4.132, 5.684, 17.232], [1.909, 9.473, 17.179], [6.816, 0.257, 13.059], [0.499, 9.478, 20.964], [10.125, 8.111, 12.126], [2.755, 4.287, 16.697], [3.894, 7.974, 14.939], [2.88, 4.228, 19.255], [0.702, 7.838, 19.076], [2.413, 4.246, 15.003], [9.449, 4.663, 15.582], [6.337, 7.665, 16.197], [2.214, 9.544, 14.319], [8.518, 10.172, 12.399], [3.402, 3.428, 12.849]]}, "structure_after_r2SCAN": {"cell_angstrom": [10.5, 10.5, 30.0], "elements": "O O O O Si Si O Si Si Si Si O O Si O O O O Si O O O Si O O O Si Si O Si Si Si Si O O O O Si O O O Si O Si O O O O Si O O O O O O Si Si O Si O O O O O Si O O O O Si O O Hf O O O O O O O O O O O O O O Hf O Hf O Hf O O Hf O O O O O Hf Hf O Hf O O O O O Hf O Hf Hf Hf O Hf O Hf O Hf O O O O O O Hf Hf Hf O Hf O O O Hf Hf Hf O O O O Hf Hf O O W Nd O O O Nd O O W O O O W O O W O O O O O Nd O O Nd", "tags": "11100110101111110100100100100100010101110111101110000011010011101010010111211112112221122211221212112121222222211222121212121112221211212112111211111111111111111111111111", "positions_angstrom": [[3.263, 5.011, 11.283], [1.354, 3.208, 11.751], [4.25, 3.382, 16.457], [1.158, 9.436, 7.253], [10.282, 9.322, 8.059], [6.492, 4.479, 13.92], [5.221, 1.262, 13.576], [3.871, 9.848, 6.568], [0.055, 3.012, 10.892], [7.702, 5.45, 6.519], [3.813, 0.188, 9.448], [3.246, 7.047, 9.807], [0.906, 6.197, 10.998], [8.755, 6.214, 14.667], [4.84, 9.861, 10.437], [9.263, 2.888, 11.905], [6.388, 6.367, 6.32], [7.036, 2.668, 17.242], [8.786, 3.986, 8.912], [4.925, 8.612, 6.398], [10.135, 4.169, 9.761], [4.45, 1.598, 8.889], [5.206, 7.167, 7.08], [0.49, 10.645, 11.985], [5.641, 7.363, 8.645], [8.546, 9.056, 5.48], [2.774, 8.06, 13.555], [4.771, 2.083, 7.376], [7.656, 3.997, 5.784], [2.301, 5.744, 10.221], [1.164, 9.407, 5.642], [3.706, 4.853, 7.976], [9.131, 0.048, 5.882], [4.845, 5.021, 9.173], [3.899, 6.18, 7.04], [7.631, 3.51, 9.969], [9.299, 10.493, 7.512], [7.717, 3.07, 11.493], [5.883, 9.201, 12.736], [3.466, 8.421, 12.169], [9.624, 7.906, 7.599], [0.838, 0.309, 10.422], [1.676, 6.912, 13.398], [9.907, 9.71, 12.739], [5.503, 7.2, 11.112], [0.422, 7.996, 5.233], [2.459, 0.43, 10.292], [6.932, 4.134, 12.398], [4.82, 6.558, 9.77], [3.931, 3.467, 7.144], [6.352, 2.299, 7.244], [4.395, 0.877, 6.332], [0.125, 0.099, 5.176], [2.744, 9.601, 5.383], [8.582, 7.589, 15.501], [4.945, 4.688, 17.164], [9.46, 7.758, 5.963], [9.733, 6.055, 13.36], [7.792, 2.586, 6.59], [8.871, 6.288, 5.743], [7.17, 3.382, 14.937], [10.027, 9.828, 14.313], [7.168, 5.96, 14.256], [8.246, 1.367, 5.6], [4.912, 8.652, 11.523], [8.867, 2.793, 7.801], [0.166, 1.687, 9.938], [2.251, 5.004, 8.674], [7.91, 5.144, 8.124], [0.359, 6.798, 12.422], [3.472, 9.816, 8.155], [0.171, 9.568, 9.604], [1.376, 2.318, 18.936], [1.139, 5.552, 16.932], [0.983, 9.515, 24.448], [7.548, 4.32, 19.21], [-0.091, 5.813, 20.071], [6.28, 5.613, 17.031], [5.157, 6.023, 20.53], [6.226, 6.017, 24.451], [2.667, 0.76, 18.826], [3.105, 1.017, 15.413], [1.298, 7.765, 22.632], [9.041, 9.52, 24.399], [9.037, 6.024, 24.406], [0.116, 0.64, 18.65], [-0.062, 2.593, 20.351], [5.078, 0.767, 24.02], [3.828, 4.274, 22.438], [7.67, 6.021, 22.929], [5.437, 7.789, 18.626], [4.082, 7.812, 20.284], [3.828, 0.768, 22.433], [6.554, 4.269, 22.636], [6.644, 6.133, 19.192], [6.552, 0.769, 22.635], [2.635, 6.057, 20.7], [3.784, 6.027, 24.396], [7.981, 6.116, 20.835], [4.504, 9.634, 16.467], [5.082, 4.269, 24.023], [4.064, 0.78, 20.302], [6.552, 7.769, 22.638], [3.838, 4.263, 20.343], [1.301, 0.767, 22.631], [9.08, 0.769, 22.445], [9.04, 2.519, 24.4], [6.227, 9.519, 24.451], [1.298, 4.271, 22.626], [2.416, 9.517, 22.915], [3.785, 9.52, 24.388], [9.34, 0.727, 20.332], [1.409, 9.524, 19.094], [-0.165, 0.767, 24.026], [9.079, 4.271, 22.446], [5.078, 7.768, 24.024], [5.406, 0.852, 18.66], [-0.164, 4.268, 24.027], [7.934, 7.728, 18.84], [-0.167, 7.766, 24.03], [2.684, 9.526, 20.763], [0.982, 6.014, 24.45], [7.956, 9.469, 20.738], [0.983, 2.521, 24.442], [5.197, 9.548, 20.479], [2.625, 2.5, 20.725], [6.645, 2.442, 19.262], [2.418, 6.019, 22.918], [7.668, 9.519, 22.927], [3.785, 2.52, 24.387], [9.187, 4.223, 20.321], [6.226, 2.518, 24.447], [2.71, 7.852, 18.796], [1.549, 2.76, 16.92], [7.67, 2.518, 22.926], [9.321, 7.767, 20.288], [2.417, 2.52, 22.913], [7.963, 2.444, 20.841], [7.926, 0.764, 18.936], [9.08, 7.766, 22.445], [5.139, 2.55, 20.623], [1.473, 6.244, 18.853], [6.671, 9.548, 18.995], [3.827, 7.767, 22.435], [9.388, 1.875, 15.864], [2.866, 9.806, 15.684], [5.517, 1.297, 16.004], [5.115, 4.189, 18.714], [7.03, 9.555, 16.983], [9.539, 3.573, 17.972], [9.272, 9.8, 16.287], [7.334, 10.811, 14.678], [6.935, 1.646, 11.692], [8.612, 3.316, 16.421], [4.919, 4.564, 14.037], [3.669, 5.674, 16.944], [1.516, 9.567, 16.857], [6.723, 0.341, 13.001], [-0.01, 9.508, 20.599], [10.193, 8.229, 12.14], [2.326, 4.291, 16.376], [3.767, 7.975, 14.841], [2.329, 4.248, 18.875], [0.171, 7.892, 18.676], [2.15, 4.232, 14.656], [9.175, 4.919, 15.618], [6.007, 7.738, 15.975], [2.061, 9.459, 14.045], [8.372, 10.137, 12.352], [3.357, 3.411, 12.743]]}, "notes_on_the_results": {"known_limit": "Where our DFT code holds a lanthanide's 4f shell in the core, it uses pslibrary's PAW files with an added f projector. That projector was set by agreement with VASP, so a repeat in VASP isn't wholly independent. "}, "run_times": ["melt and quench of 2 cells with the learned potential PET-MAD, 64 runs (170 atoms): 2,180 to 5,684 s each on 4 vCPUs (AMD EPYC, Intel Xeon).", "r²SCAN relaxation in our DFT code, 128 runs (170 atoms): 143 to 1,262 s each on 16 vCPUs (AMD EPYC, Intel Xeon).", "HSE06 single point in our DFT code, 4 runs (170 atoms): 430 to 771 s each on 16 vCPUs (AMD EPYC, Intel Xeon)."]}